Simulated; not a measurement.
{"formula": "Na3AsSe3", "space_group": "P2_13", "property": "effective masses", "method": {"name": "r²SCAN+rVV10 without spin–orbit coupling or phonons, as the bare bands' conductivity masses, averaged over each edge's carriers at 300 K", "program": "The DFT code and BoltzTraP2 26.3.1"}, "notes": ["The distance to the next band is the least at one k-point, among the states within 0.1 eV of the edge.", "Coordinates of k are in the reciprocal axes of the conventional cell.", "The remaining notes are on the crystal's structure and ground state.", "The gap in r²SCAN+rVV10 is typically 20 to 30% too narrow, by our tests."], "caution": "Some of these results are doubtful; see the notes after them.", "structure": {"cell": {"a": 8.814}, "sites": [["Na", "4a", 0.0829, 0.0829, 0.0829], ["Na", "4a", 0.3142, 0.3142, 0.3142], ["Na", "4a", 0.8231, 0.8231, 0.8231], ["As", "4a", 0.5294, 0.5294, 0.5294], ["Se", "12b", -0.0006, 0.2294, 0.3884]], "relaxed_in": "r²SCAN+rVV10", "starting_structure": "a calculated one from the Materials Project"}, "values": {"electron_mass_mₑ": 6.3, "electron_density_of_states_mass_mₑ": 14, "effective_density_of_conduction_states_at_300_K_per_cm3": 1.3e+21, "conduction_bottom_at": "near k = (0.4, 0.4, 0.4)", "distance_to_the_next_conduction_band_eV": 0.0, "hole_mass_mₑ": 4.9, "hole_density_of_states_mass_mₑ": 12, "effective_density_of_valence_states_at_300_K_per_cm3": 9.8e+20, "valence_top_at": "near k = (0.2, 0.2, 0.2)", "distance_to_the_next_valence_band_eV": 0.0}, "ground_state": {"method": "r²SCAN+rVV10", "program": "dft", "energy_above_hull_meV_per_atom": 0, "magnetic_order": "none"}, "notes_on_the_results": {"on_the_method": {"known_error": "We have no test on bands as narrow as its electrons' and holes', whose masses depend strongly on the functional, and whose real carriers often hop as small polarons."}}, "run_times": {"this_property": ["r²SCAN+rVV10 single point with band energies, 6 runs (28 atoms, 3×3×3 k-mesh): from 15 s (bands at 11 k-points) to 4.1 min (bands at 320 k-points) on 16 vCPUs (AMD EPYC), summing to 12 min.", "r²SCAN+rVV10 single point with band energies (28 atoms, 3×3×3 k-mesh, bands at 1 k-point): 24 s on 4 vCPUs (AMD EPYC).", "BoltzTraP2, band interpolation and Boltzmann transport (28 atoms, 16 bands, 306 irreducible k-points): 13 s on 4 vCPUs (AMD EPYC).", "Together these used 3.3 vCPU-hours."]}}